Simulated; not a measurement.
{"material": "amorphous SiO₂/largely crystalline HfO₂ with an oxide layer of 75% Nb and 25% Ge", "family": "dipole layers between amorphous silica and largely crystalline hafnia", "design": {"dopant": "Ge", "codopant": "Nb", "share": 75}, "added_cations_1e14_per_cm2": {"Ge": 1.81, "Nb": 5.44}, "method": "Learned potentials made this structure. NEP89 quenched the two films, and PET-MAD relaxed them, and then, with every mass set to 25 u, melted the middle of the stack at 5000 K, held it at 3200 K for 4.5 ps, cooled it to 1400 K in 9 ps and then to 100 K, and relaxed it. r²SCAN at 500 eV (PAW, Γ point, dipole correction) then relaxed it for up to 12 steps, towards 0.12 eV/Å. Atoms tagged 0 stayed where the potentials put them, and those tagged 2 moved as one body. The undoped stacks' and crystalline oxides' values were calculated beforehand in the DFT code, with the same PAW files. A threshold shift is the vacuum step of a blank, which is the same stack with a layer of HfO₂, less this stack's.", "check_against_measurements": "This method missed its check: for six elements, differences between mean shifts were 0.32 V off, where 0.25 was allowed and predicting no change gives 0.44. That supports a large change's direction, and not its size. The other quantities are unchecked. No measured shift was compared for Ge. No measured shift was compared for Nb.", "limits": "There is no silicon channel, gate metal or fixed charge, and the layer was put at the interface by hand. The potentials have no explicit long-range electrostatics. PET-MAD's energies favour large dipoles more than r²SCAN's do, so it probably exaggerates differences between layers. The slab's free faces can set its gap. The melt's height is fixed by an assumed volume for each oxide, which the added thickness mostly repeats.", "note": "This is one small glass. Its step scatters from glass to glass by 0.6 to 1.2 V, depending on the layer, so only the mean of many is a prediction. A state's shares are as the DFT code divides it among the atoms, and another division would give other shares.", "zero_of_the_shifts": "The blank only adds HfO₂ to HfO₂, which should shift nothing, yet its vacuum step lies 0.26 ± 0.05 V from that of the stack with no layer, for an unknown cause. So the zero of these shifts is unsure by about that much, and those from the blank were mostly more negative than the measured ones. This layer's mean shift is negative from the blank and positive from the stack with no layer, so the calculation doesn't show which way it moves a threshold.", "threshold_shift_of_all_cells_V": {"mean": -0.16, "standard_error": 0.061, "cells": 126, "mean_from_the_stack_with_no_layer": 0.1}, "r2SCAN": {"vacuum_step_hafnia_less_silica_eV": -1.418, "slab_gap_eV": 2.641, "highest_filled_state_shares": {"O": 0.94, "Si": 0.0, "Hf": 0.05, "Ge": 0.01, "Nb": 0.0}, "lowest_empty_state_shares": {"O": 0.31, "Si": 0.0, "Hf": 0.03, "Ge": 0.0, "Nb": 0.65}, "threshold_shift_V": -0.005, "largest_force_left_eV_per_angstrom": 0.064, "dopants": {"Ge": {"effective_coordination_number": 3.93, "oxygen_bond_angstrom": 1.769, "share_of_its_oxygens_on_Si": 0.5, "share_of_its_oxygens_on_Hf": 0.25}, "Nb": {"effective_coordination_number": 4.53, "oxygen_bond_angstrom": 1.908, "share_of_its_oxygens_on_Si": 0.13, "share_of_its_oxygens_on_Hf": 0.48}}, "Si_O_Si_bridges": 43, "oxygens_on_one_Si": 10, "O_O_bonds": 0}, "structure_from_the_learned_potentials": {"cell_angstrom": [10.5, 10.5, 30.0], "elements": "O O Si O O O O O O Si Si O Si Si Si O O O Si O O O Si O O O Si Si O O Si O O O Si O Si O O Si O O O O O Si O Si O Si Si O O Si Si Si O O O O O Si O O O O Si Si O O O O Hf Hf O Hf O O Hf O Hf O O Hf Hf O Hf O Hf O O O O O O Hf O O O O O Hf O Hf O O Hf Hf O O Hf O O O O O O O O O Hf O O O O Hf O O Hf Hf Hf O O Hf O Hf Hf O O O O O Hf O O O O Ge O Nb O Nb Nb O O O Ge Nb O Nb O O O O O O Nb O O O O", "tags": "100001000111110101000100000111101001000111011101100111001001000100101010111212121111222121222211111122111121212122212122121122121111222222221122111111111111111111111111111", "positions_angstrom": [[5.438, 4.6, 10.321], [2.27, 1.735, 8.556], [4.449, 5.534, 6.359], [8.019, 7.15, 5.366], [8.524, 3.012, 6.591], [10.244, 5.124, 10.613], [5.318, 6.712, 5.618], [0.569, 9.319, 8.806], [6.514, 10.289, 7.856], [2.777, 1.59, 10.096], [0.005, 7.673, 12.355], [5.618, 8.957, 9.728], [0.244, 1.059, 11.536], [0.09, 10.24, 14.015], [6.81, 8.898, 8.674], [9.172, 3.876, 13.598], [5.598, 1.404, 5.993], [8.313, 9.007, 9.298], [6.651, 0.181, 6.258], [6.735, 7.722, 7.564], [9.37, 0.597, 8.01], [10.134, 2.194, 17.302], [8.494, 4.187, 7.703], [1.124, 5.967, 8.482], [9.398, 8.479, 7.057], [2.342, 7.92, 7.335], [1.857, 1.486, 6.969], [9.611, 3.661, 10.356], [4.283, 0.938, 10.308], [8.946, 8.037, 12.035], [7.839, 3.684, 12.741], [7.057, 4.287, 8.404], [4.78, 5.36, 18.818], [2.818, 5.676, 6.265], [5.484, 4.293, 8.748], [2.993, 3.014, 10.791], [4.62, 2.615, 6.491], [8.17, 0.663, 5.822], [8.886, 5.684, 7.287], [5.287, 8.406, 12.3], [0.667, 8.918, 13.233], [6.592, 9.439, 12.39], [1.88, 10.378, 6.737], [10.473, 6.367, 13.256], [0.079, 2.52, 10.898], [1.004, 6.033, 10.125], [4.791, 5.529, 7.954], [2.798, 4.296, 11.742], [4.039, 9.123, 11.535], [1.972, 9.331, 7.97], [1.638, 6.504, 7.015], [8.208, 3.418, 11.163], [9.334, 0.201, 11.316], [5.518, 5.342, 11.767], [9.27, 1.555, 6.687], [6.573, 7.714, 5.944], [0.75, 7.45, 10.906], [0.367, 1.914, 6.41], [4.869, 4.063, 5.759], [4.98, 3.528, 16.09], [4.868, 2.918, 8.093], [9.285, 6.987, 6.405], [3.149, 9.836, 8.962], [4.166, 4.807, 12.49], [9.59, 3.572, 8.731], [6.321, 9.27, 5.472], [4.286, 9.833, 10.108], [9.541, 9.507, 8.313], [1.667, 0.637, 10.864], [3.066, 2.214, 6.171], [2.401, 5.488, 10.707], [0.346, 6.641, 6.014], [4.98, 4.299, 20.561], [8.351, 4.429, 20.531], [1.441, 5.656, 18.995], [3.128, 0.725, 23.096], [8.338, 0.325, 19.132], [8.378, 9.817, 22.618], [4.929, 9.431, 20.507], [6.627, 7.412, 24.631], [8.998, 3.974, 17.187], [8.177, 7.705, 19.168], [10.132, 5.744, 20.968], [6.673, 1.652, 19.445], [10.128, 5.973, 23.108], [3.124, 4.598, 24.581], [8.381, 3.308, 24.204], [3.733, 8.951, 16.166], [4.879, 8.56, 24.202], [3.16, 8.401, 20.694], [1.379, 7.089, 22.815], [4.876, 1.843, 22.811], [4.878, 7.091, 22.813], [3.126, 9.849, 24.564], [4.657, 8.296, 18.621], [10.043, 1.638, 19.41], [2.248, 6.302, 14.592], [3.109, 3.204, 20.74], [10.184, 0.411, 21.006], [6.511, 8.439, 20.862], [10.126, 7.411, 24.631], [3.128, 5.972, 23.108], [8.25, 2.887, 18.946], [1.322, 4.362, 20.528], [5.74, 0.589, 15.914], [9.139, 5.197, 18.753], [6.627, 5.975, 23.105], [0.443, 4.729, 14.161], [10.132, 2.158, 24.624], [1.424, 2.894, 19.017], [8.378, 8.562, 24.203], [10.086, 3.174, 20.732], [8.383, 4.567, 22.625], [1.382, 1.842, 22.806], [1.373, 9.814, 22.617], [6.65, 5.564, 20.947], [6.63, 9.854, 24.574], [1.499, 8.144, 18.83], [4.883, 9.815, 22.619], [10.133, 4.601, 24.582], [1.372, 9.521, 20.418], [3.128, 2.155, 24.631], [6.535, 0.446, 21.002], [9.567, 7.359, 17.112], [4.874, 4.565, 22.625], [4.877, 3.308, 24.206], [3.019, 1.484, 17.353], [6.628, 4.601, 24.576], [3.115, 6.898, 19.198], [8.264, 9.326, 20.543], [10.284, 6.968, 19.062], [3.194, 5.722, 20.916], [8.376, 7.092, 22.814], [10.13, 0.723, 23.098], [6.628, 2.161, 24.627], [1.378, 8.558, 24.202], [6.628, 0.726, 23.099], [3.13, 7.409, 24.634], [10.127, 9.852, 24.573], [8.379, 1.842, 22.811], [10.143, 8.428, 20.537], [3.194, 0.499, 20.733], [1.381, 3.307, 24.204], [1.378, 4.563, 22.623], [7.092, 5.681, 17.142], [0.74, 0.042, 15.483], [5.626, 6.955, 11.652], [7.889, 7.313, 17.48], [1.249, 0.449, 18.959], [3.662, 7.217, 15.106], [10.23, 4.809, 16.043], [5.191, 9.464, 17.173], [6.192, 2.265, 15.287], [5.304, 0.159, 18.715], [4.843, 2.641, 19.086], [0.475, 1.055, 13.142], [8.344, 9.62, 12.38], [3.014, 1.84, 19.312], [8.94, 10.095, 13.999], [5.168, 5.252, 16.898], [4.606, 8.155, 13.745], [6.717, 8.447, 16.764], [1.487, 2.897, 15.367], [1.711, 3.986, 12.853], [3.574, 6.377, 17.009], [6.655, 3.104, 20.831], [1.3, 1.588, 16.501], [5.218, 6.087, 15.211], [6.79, 4.913, 12.671], [6.878, 2.498, 13.523], [7.584, 2.8, 16.256]]}, "structure_after_r2SCAN": {"cell_angstrom": [10.5, 10.5, 30.0], "elements": "O O Si O O O O O O Si Si O Si Si Si O O O Si O O O Si O O O Si Si O O Si O O O Si O Si O O Si O O O O O Si O Si O Si Si O O Si Si Si O O O O O Si O O O O Si Si O O O O Hf Hf O Hf O O Hf O Hf O O Hf Hf O Hf O Hf O O O O O O Hf O O O O O Hf O Hf O O Hf Hf O O Hf O O O O O O O O O Hf O O O O Hf O O Hf Hf Hf O O Hf O Hf Hf O O O O O Hf O O O O Ge O Nb O Nb Nb O O O Ge Nb O Nb O O O O O O Nb O O O O", "tags": "100001000111110101000100000111101001000111011101100111001001000100101010111212121111222121222211111122111121212122212122121122121111222222221122111111111111111111111111111", "positions_angstrom": [[5.444, 4.569, 10.322], [2.27, 1.735, 8.556], [4.449, 5.534, 6.359], [8.019, 7.15, 5.366], [8.524, 3.012, 6.591], [10.292, 5.077, 10.632], [5.318, 6.712, 5.618], [0.569, 9.319, 8.806], [6.514, 10.289, 7.856], [2.803, 1.556, 10.086], [0.057, 7.636, 12.329], [5.613, 8.925, 9.718], [0.275, 1.018, 11.521], [0.162, 10.187, 13.979], [6.81, 8.898, 8.674], [9.217, 3.882, 13.596], [5.598, 1.404, 5.993], [8.312, 9.01, 9.297], [6.651, 0.181, 6.258], [6.735, 7.722, 7.564], [9.37, 0.597, 8.01], [10.39, 2.008, 17.271], [8.494, 4.187, 7.703], [1.124, 5.967, 8.482], [9.398, 8.479, 7.057], [2.342, 7.92, 7.335], [1.857, 1.486, 6.969], [9.643, 3.626, 10.351], [4.306, 0.898, 10.311], [8.99, 7.978, 12.026], [7.889, 3.63, 12.74], [7.057, 4.287, 8.404], [5.035, 5.117, 18.753], [2.818, 5.676, 6.265], [5.484, 4.293, 8.748], [3.037, 2.976, 10.782], [4.62, 2.615, 6.491], [8.17, 0.663, 5.822], [8.886, 5.684, 7.287], [5.334, 8.352, 12.301], [0.728, 8.899, 13.147], [6.644, 9.381, 12.377], [1.88, 10.378, 6.737], [10.56, 6.354, 13.265], [0.111, 2.469, 10.862], [1.036, 5.993, 10.118], [4.791, 5.529, 7.954], [2.838, 4.259, 11.725], [4.076, 9.087, 11.556], [1.972, 9.331, 7.97], [1.638, 6.504, 7.015], [8.254, 3.376, 11.164], [9.374, 0.149, 11.301], [5.55, 5.297, 11.77], [9.27, 1.555, 6.687], [6.573, 7.714, 5.944], [0.79, 7.411, 10.882], [0.367, 1.914, 6.41], [4.869, 4.063, 5.759], [5.209, 3.349, 16.076], [4.868, 2.918, 8.093], [9.285, 6.987, 6.405], [3.149, 9.836, 8.962], [4.189, 4.785, 12.488], [9.59, 3.572, 8.731], [6.321, 9.27, 5.472], [4.288, 9.793, 10.117], [9.541, 9.507, 8.313], [1.706, 0.6, 10.867], [3.066, 2.214, 6.171], [2.435, 5.443, 10.686], [0.346, 6.641, 6.014], [5.25, 4.054, 20.506], [8.618, 4.202, 20.478], [1.714, 5.43, 18.948], [3.413, 0.479, 23.045], [8.624, 0.106, 19.083], [8.662, 9.571, 22.567], [5.232, 9.18, 20.463], [6.911, 7.166, 24.58], [9.216, 3.744, 17.144], [8.455, 7.535, 19.078], [10.403, 5.506, 20.907], [6.946, 1.418, 19.398], [10.412, 5.727, 23.057], [3.408, 4.352, 24.53], [8.666, 3.062, 24.153], [3.937, 8.766, 16.212], [5.164, 8.314, 24.151], [3.442, 8.167, 20.651], [1.664, 6.843, 22.764], [5.161, 1.597, 22.76], [5.163, 6.845, 22.762], [3.41, 9.603, 24.513], [4.973, 8.042, 18.587], [10.313, 1.409, 19.37], [2.337, 6.198, 14.624], [3.377, 2.969, 20.696], [10.459, 0.165, 20.955], [6.811, 8.196, 20.84], [10.411, 7.165, 24.579], [3.413, 5.726, 23.057], [8.512, 2.668, 18.902], [1.595, 4.132, 20.476], [5.96, 0.371, 15.903], [9.379, 4.988, 18.692], [6.912, 5.729, 23.054], [0.518, 4.699, 14.137], [10.416, 1.912, 24.573], [1.695, 2.668, 18.972], [8.663, 8.316, 24.152], [10.358, 2.936, 20.684], [8.668, 4.321, 22.574], [1.667, 1.596, 22.755], [1.658, 9.568, 22.566], [6.925, 5.323, 20.887], [6.915, 9.608, 24.523], [1.779, 7.921, 18.781], [5.168, 9.569, 22.567], [10.417, 4.355, 24.531], [1.656, 9.284, 20.368], [3.413, 1.909, 24.58], [6.82, 0.203, 20.946], [9.85, 7.148, 17.036], [5.158, 4.319, 22.574], [5.162, 3.062, 24.155], [3.266, 1.296, 17.304], [6.913, 4.355, 24.525], [3.391, 6.676, 19.157], [8.555, 9.102, 20.492], [10.561, 6.746, 18.992], [3.477, 5.482, 20.868], [8.661, 6.846, 22.762], [10.414, 0.477, 23.047], [6.912, 1.915, 24.576], [1.663, 8.312, 24.151], [6.912, 0.48, 23.048], [3.415, 7.163, 24.583], [10.412, 9.606, 24.522], [8.664, 1.596, 22.76], [10.422, 8.187, 20.48], [3.47, 0.263, 20.679], [1.665, 3.061, 24.153], [1.663, 4.317, 22.572], [7.329, 5.513, 17.06], [0.879, -0.092, 15.424], [5.675, 6.907, 11.638], [8.167, 7.125, 17.396], [1.528, 0.226, 18.919], [3.792, 7.059, 15.12], [10.471, 4.605, 16.044], [5.453, 9.248, 17.134], [6.369, 2.058, 15.269], [5.585, -0.081, 18.675], [5.111, 2.398, 19.052], [0.493, 1.033, 13.128], [8.398, 9.564, 12.369], [3.279, 1.607, 19.263], [9.011, 10.028, 13.986], [5.414, 5.087, 16.84], [4.684, 8.053, 13.753], [6.983, 8.246, 16.679], [1.715, 2.705, 15.317], [1.753, 3.93, 12.833], [3.8, 6.196, 16.995], [6.927, 2.86, 20.786], [1.539, 1.412, 16.451], [5.35, 5.914, 15.149], [6.813, 4.837, 12.668], [7.01, 2.398, 13.506], [7.788, 2.571, 16.215]]}, "run_times": ["melt and quench of 2 cells with the learned potential PET-MAD, 64 runs (171 atoms): 3,231 to 6,951 s each on 4 vCPUs (AMD EPYC).", "r²SCAN relaxation, 127 runs (171 atoms): 97 to 907 s each on 16 vCPUs (AMD EPYC, Intel Xeon).", "HSE06 single point, 4 runs (171 atoms): 388 to 1,281 s each on 16 vCPUs (AMD EPYC, Intel Xeon)."]}